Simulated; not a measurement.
{"formula": "In3Te2Se", "space_group": "I4/mmm", "property": "optical response and colour of a metal", "method": {"name": "r²SCAN+rVV10", "program": "dft", "known_error": "In our tests on 21 metals, its reflectance near 633 nm missed the measured one by 4 percentage points in the median, but by 19 to 28 in copper, TiN and AuAl₂, and in an earlier test by 38 in VN."}, "notes": ["The spectrum is that of independent particles, without local fields or spin–orbit coupling. The free electrons' damping isn't calculated, but taken as 0.1 eV. The transitions between bands are smeared by 0.1 eV, and their lifetimes, which would smooth peaks and dips, are left out.", "A reflectance is a flat surface's at normal incidence, and the colour is that of its mirror reflection in daylight. They and ε are means over polarisations. The film is free-standing and has that mean ε, and the sunlight is AM1.5G. The sphere is far smaller than the wavelength, and a value for a range is a mean over photon energy. The dip is the lowest clear local minimum from 390 to 750 nm, and its place is only rough.", "The lowest plasmon is taken as the first energy at which ε₁ rises through zero with an ε₂ under 2, or under 5 if that zero is sharp. The strongest peak of energy loss can lie far higher."], "caution": "Some of these results are doubtful; see the notes after them.", "structure": {"cell": {"a": 4.292, "c": 18.31}, "sites": [["In", "2a", 0, 0, 0], ["In", "4e", 0, 0, 0.3425], ["Te", "4e", 0, 0, 0.1672], ["Se", "2b", 0, 0, 0.5]], "relaxed_in": "r²SCAN+rVV10", "starting_structure": "a calculated one from the Alexandria database"}, "values": {"unscreened_plasma_energy_of_free_electrons_eV": 6.13, "least_unscreened_plasma_energy_over_polarisations_eV": 5.98, "polarisation_of_plasmon_and_onset": "none, as they are those of the mean ε", "lowest_plasmon_eV": 1.72, "interband_onset_eV": null, "width_of_clear_window_above_plasmon_eV": 0.06, "reflectance_percent": {"450 nm": 55, "550 nm": 36, "633 nm": 21, "650 nm": 18}, "permittivity_at_633_nm": {"ε1": 6.2, "ε2": 2.9}, "dip_in_reflectance": {"wavelength_nm": 700, "reflectance_percent": 9}, "interband_ε2": {"0.5 eV": 34, "0.75 eV": 8.2, "1 eV": 2.9, "1.25 eV": 1.3, "1.5 eV": 0.72, "2 eV": 2.9, "3 eV": 19, "5 eV": 7.2}, "colour_CIELAB": {"L*": 66, "a*": -7, "b*": -21, "C*": 22}, "sunlight_absorbed_by_an_opaque_piece_percent": 39, "daylight_through_a_10_nm_film_percent": 44, "width_of_hyperbolic_range_eV": 0.0, "absorption_of_a_small_sphere_in_water_um2_per_um3": {"400 to 700 nm": 8.9, "700 to 1350 nm": 18}, "mean_interband_ε2_from_800_to_2500_nm": 6.3}, "ground_state": {"method": "r²SCAN+rVV10", "program": "dft", "energy_above_hull_meV_per_atom": 76, "magnetic_order": "none"}, "notes_on_the_results": {"notes": ["The free electrons' plasma energy is 6.13 eV (6.2 across c and 6.0 along c). With the transitions between bands, the lowest plasmon lies at 1.72 eV, where the mean ε₁ rises through zero and ε₂, with the free electrons' part, is 1.5. By axis, the lowest plasmons are: 1.72 eV across c and 1.74 eV along c.", "Up to 8 eV, the mean ε₂ of the transitions between bands has local peaks of 25 at 2.8 eV and 5.9 at 7.0 eV. It is already over 1 at 0.3 eV, the lowest energy that is looked at, so no onset is given. But it falls under 1 higher up. Counting only energies below 5 eV, it stays there longest from 1.36 eV, and that stretch ends at 1.79 eV. It stays under 1 from the plasmon up to 1.79 eV, which is a clear window of 0.06 eV, less than the transitions are smeared by.", "At 633 nm, depending on the polarisation, it reflects 22% across c and 19% along c, a contrast of 4 points by the unrounded values.", "Between 0.5 and 5 eV, a small sphere of it in water absorbs with its most prominent peak at 1.60 eV, where its cross-section for each volume is 108 μm² per μm³ and ε is −3.5 + 1.5i for the polarisation that absorbs most. The sphere's plasmon needs ε₁ near −3.5 and a small ε₂.", "From 2.81 eV to 2.88 eV, ε₁ is negative for one polarisation and positive for another, and that is the widest of several such stretches. But to count as hyperbolic it has to be larger in size than ε₂ in both, and no such range is 0.05 eV wide. Within that stretch it comes nearest at 2.85 eV, where ε is −2.0 + 23i across c and 2.1 + 25i along c.", "The remaining notes are on the crystal's structure and ground state.", "The crystal's relaxation began in space group Cmcm with 12 atoms in the primitive cell, and ended within 0.03 Å of the higher symmetry of space group I4/mmm."]}, "run_times": {"this_property": ["r²SCAN+rVV10 single point with independent-particle optics (6 atoms, 400 k-points, 47 empty bands): 6.6 min on 4 vCPUs (AMD EPYC)."]}}